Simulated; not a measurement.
{"material": "amorphous SiO₂/largely crystalline HfO₂ with an oxide layer of 75% Ac and 25% Pm", "family": "dipole layers between amorphous silica and largely crystalline hafnia", "design": {"dopant": "Ac", "codopant": "Pm", "share": 25}, "added_cations_1e14_per_cm2": {"Ac": 5.44, "Pm": 1.81}, "method": "Learned potentials made this structure. NEP89 quenched the two films, and PET-MAD relaxed them, and then, with every mass set to 25 u, melted the middle of the stack at 5000 K, held it at 3200 K for 4.5 ps, cooled it to 1400 K in 9 ps and then to 100 K, and relaxed it. r²SCAN in our DFT code at 500 eV (PAW, Γ point, dipole correction) then relaxed it for up to 12 steps, towards 0.12 eV/Å. Atoms tagged 0 stayed where the potentials put them, and those tagged 2 moved as one body. The undoped stacks' and crystalline oxides' values were calculated beforehand in our DFT code, with the same PAW files. A threshold shift is the vacuum step of a blank, which is the same stack with a layer of HfO₂, less this stack's. The learned potential is poor for open 4f shells, so it melted La in place of Pm, and only the DFT relaxation tells the two apart. There Pm is trivalent, with its 4f electrons held in the core, so their levels are left out of the gap.", "check_against_measurements": "This method missed its check: for six elements, differences between mean shifts were 0.32 V off, where 0.25 was allowed and predicting no change gives 0.44. That supports a large change's direction, and not its size. The other quantities are unchecked. No measured shift was compared for Ac. No measured shift was compared for Pm.", "limits": "There is no silicon channel, gate metal or fixed charge, and the layer was put at the interface by hand. The potentials have no explicit long-range electrostatics. PET-MAD's energies favour large dipoles more than r²SCAN's do, so it probably exaggerates differences between layers. The slab's free faces can set its gap. The melt's height is fixed by an assumed volume for each oxide, which the added thickness mostly repeats.", "note": "This is one small glass. Its step scatters from glass to glass by 0.6 to 1.2 V, depending on the layer, so only the mean of many is a prediction. A state's shares are as our DFT code divides it among the atoms, and another division would give other shares.", "caution": "Some of these results are doubtful; see the notes after them.", "zero_of_the_shifts": "The blank only adds HfO₂ to HfO₂, which should shift nothing, yet its vacuum step lies 0.26 ± 0.05 V from that of the stack with no layer, for an unknown cause. So the zero of these shifts is unsure by about that much, and those from the blank were mostly more negative than the measured ones.", "threshold_shift_of_all_cells_V": {"mean": -0.536, "standard_error": 0.059, "cells": 127, "mean_from_the_stack_with_no_layer": -0.267}, "r2SCAN": {"vacuum_step_hafnia_less_silica_eV": -0.293, "slab_gap_eV": 4.033, "highest_filled_state_shares": {"O": 0.95, "Si": 0.0, "Hf": 0.04, "Ac": 0.0, "Pm": 0.01}, "lowest_empty_state_shares": {"O": 0.64, "Si": 0.09, "Hf": 0.1, "Ac": 0.13, "Pm": 0.04}, "threshold_shift_V": -1.257, "largest_force_left_eV_per_angstrom": 0.501, "dopants": {"Ac": {"effective_coordination_number": 5.11, "oxygen_bond_angstrom": 2.502, "share_of_its_oxygens_on_Si": 0.64, "share_of_its_oxygens_on_Hf": 0.41}, "Pm": {"effective_coordination_number": 4.65, "oxygen_bond_angstrom": 2.313, "share_of_its_oxygens_on_Si": 0.3, "share_of_its_oxygens_on_Hf": 0.7}}, "Si_O_Si_bridges": 41, "oxygens_on_one_Si": 14, "O_O_bonds": 0}, "structure_from_the_learned_potentials": {"cell_angstrom": [10.5, 10.5, 30.0], "elements": "O O Si O O O O O O O Si O O O Si Si O O Si Si O O Si Si O O Si O Si Si O Si Si Si Si Si O Si Si O Si O Si O O O O O Si O O O O O O Si O O O O O O O Si O O Si O O O O O Hf O O Hf O O O O O Hf Hf Hf O Hf O O O O Hf O O O Hf O O Hf Hf O O O O O O O Hf O O O Hf Hf Hf O O O O O O O O Hf O O O Hf Hf Hf O Hf O Hf O O Hf O O O O Hf Hf Hf O O Ac Ac O Ac Pm O O O Ac O O O O Pm O Ac O Ac O O", "tags": "01011101001011010000100101111100011100000000010100001111011111011111100021121221221111222221221111221121121221112112212122112112122221121122122111111111111111111111", "positions_angstrom": [[8.918, 8.432, 8.45], [3.112, 0.284, 12.446], [9.775, 1.052, 7.216], [6.98, 9.195, 9.83], [9.125, 8.798, 11.249], [5.278, 10.498, 11.082], [4.837, 8.443, 8.048], [7.298, 5.734, 17.581], [6.283, 1.078, 8.664], [0.777, 1.049, 6.629], [6.018, 7.364, 14.255], [5.702, 6.305, 5.619], [0.566, 0.111, 11.002], [4.92, 6.8, 10.072], [7.134, 6.383, 6.492], [8.505, 4.795, 17.193], [3.78, 4.45, 5.364], [2.109, 9.531, 5.504], [1.842, 8.138, 6.345], [5.511, 2.351, 8.018], [9.536, 0.105, 13.212], [2.535, 3.349, 7.318], [4.111, 5.93, 6.015], [8.371, 5.099, 10.31], [6.579, 3.515, 7.795], [10.067, 8.417, 15.815], [0.371, 1.44, 10.09], [3.805, 5.606, 12.064], [10.261, 9.705, 12.077], [8.312, 8.26, 9.914], [4.159, 5.885, 7.639], [8.142, 3.76, 7.517], [2.794, 3.078, 8.887], [3.506, 1.712, 13.241], [2.89, 4.327, 11.578], [10.435, 4.034, 11.942], [8.94, 2.442, 6.917], [2.239, 0.499, 6.202], [9.228, 8.556, 6.859], [8.087, 7.658, 6.09], [5.133, 6.892, 8.482], [8.111, 5.044, 6.492], [3.501, 2.99, 6.054], [4.367, 2.756, 9.087], [4.866, 2.257, 6.544], [10.372, 2.606, 11.138], [2.849, 6.98, 5.696], [7.283, 4.464, 11.292], [3.508, 9.333, 8.377], [3.264, 0.193, 7.483], [6.653, 6.576, 8.034], [2.259, 8.384, 7.914], [8.033, 6.698, 10.18], [1.47, 4.408, 12.31], [3.644, 3.002, 12.171], [3.804, 9.864, 11.324], [0.204, 7.961, 6.402], [2.648, 4.315, 9.972], [7.573, 1.022, 11.016], [5.841, 7.242, 12.582], [3.686, 8.334, 11.913], [9.441, 4.232, 18.443], [8.663, 4.085, 9.028], [6.588, 0.266, 10.042], [3.182, 9.785, 9.868], [9.849, 5.22, 11.024], [4.57, 6.977, 11.626], [1.785, 1.942, 9.456], [9.647, 4.084, 13.352], [9.102, 10.183, 6.607], [2.8, 1.732, 5.271], [9.939, 0.973, 8.836], [10.393, 7.991, 24.302], [5.188, 10.265, 20.947], [10.231, 1.309, 18.304], [6.892, 2.743, 24.305], [1.818, 5.139, 21.013], [1.645, 4.036, 24.676], [3.392, 1.268, 22.915], [6.391, 8.624, 18.74], [10.391, 9.242, 22.719], [3.392, 2.742, 24.302], [5.063, 1.307, 19.257], [10.096, 8.2, 20.724], [1.58, 0.17, 21.098], [0.963, 5.528, 16.333], [8.643, 1.597, 24.729], [3.392, 6.519, 22.917], [6.894, 6.518, 22.916], [8.641, 9.286, 24.677], [8.643, 5.406, 23.204], [8.79, 2.484, 20.304], [10.393, 6.52, 22.913], [1.641, 1.595, 24.727], [10.495, 1.13, 20.303], [0.638, 8.596, 12.868], [8.853, 10.409, 21.084], [10.249, 4.444, 20.371], [3.393, 7.992, 24.304], [5.142, 1.596, 24.728], [1.254, 3.611, 16.299], [1.793, 6.806, 17.551], [10.392, 1.269, 22.916], [8.136, 7.82, 20.634], [4.696, 7.98, 14.962], [5.143, 6.846, 24.729], [2.182, 6.617, 19.512], [6.892, 9.241, 22.72], [10.392, 3.993, 22.722], [5.127, 1.038, 17.144], [7.105, 9.497, 20.467], [8.284, 2.085, 18.18], [6.894, 7.991, 24.304], [1.668, 8.088, 20.83], [3.613, 5.248, 19.076], [5.138, 4.036, 24.677], [8.639, 4.038, 24.679], [7.217, 8.471, 14.504], [6.893, 1.269, 22.917], [0.988, 2.827, 20.284], [8.645, 6.845, 24.729], [5.142, 0.155, 23.204], [0.024, 6.412, 19.785], [1.33, 10.434, 16.286], [3.392, 3.992, 22.719], [3.577, 3.894, 20.551], [7.002, 3.482, 20.769], [1.641, 0.156, 23.201], [5.324, 5.031, 21.032], [5.142, 5.406, 23.204], [5.142, 9.286, 24.677], [8.641, 0.157, 23.204], [6.892, 3.991, 22.721], [3.87, 7.792, 19.641], [3.224, 9.437, 20.562], [1.64, 9.286, 24.675], [10.291, 9.301, 19.085], [8.437, 5.004, 21.088], [3.393, 9.24, 22.719], [10.393, 2.742, 24.305], [10.166, 9.852, 17.176], [1.642, 5.406, 23.204], [1.641, 6.846, 24.729], [5.206, 2.474, 20.966], [7.042, 0.138, 13.133], [6.452, 3.833, 13.325], [3.442, 0.088, 18.974], [2.179, 8.635, 14.7], [5.778, 6.395, 19.136], [5.026, 1.594, 13.764], [8.505, 0.437, 16.629], [1.265, 6.444, 14.656], [9.327, 7.018, 14.055], [2.373, 1.855, 14.346], [8.245, 3.303, 16.5], [7.091, 0.575, 19.023], [6.623, 3.156, 18.83], [6.367, 9.74, 16.835], [6.683, 5.918, 14.557], [9.952, 2.162, 14.768], [9.474, 5.584, 16.106], [2.743, 1.815, 16.928], [3.606, 2.682, 18.971], [7.76, 2.111, 13.998]]}, "structure_after_r2SCAN": {"cell_angstrom": [10.5, 10.5, 30.0], "elements": "O O Si O O O O O O O Si O O O Si Si O O Si Si O O Si Si O O Si O Si Si O Si Si Si Si Si O Si Si O Si O Si O O O O O Si O O O O O O Si O O O O O O O Si O O Si O O O O O Hf O O Hf O O O O O Hf Hf Hf O Hf O O O O Hf O O O Hf O O Hf Hf O O O O O O O Hf O O O Hf Hf Hf O O O O O O O O Hf O O O Hf Hf Hf O Hf O Hf O O Hf O O O O Hf Hf Hf O O Ac Ac O Ac Pm O O O Ac O O O O Pm O Ac O Ac O O", "tags": "01011101001011010000100101111100011100000000010100001111011111011111100021121221221111222221221111221121121221112112212122112112122221121122122111111111111111111111", "positions_angstrom": [[8.918, 8.432, 8.45], [3.135, 0.338, 12.362], [9.775, 1.052, 7.216], [7.059, 9.226, 9.935], [9.26, 8.641, 11.189], [5.331, 10.577, 11.076], [4.837, 8.443, 8.048], [7.834, 5.069, 17.434], [6.283, 1.078, 8.664], [0.777, 1.049, 6.629], [6.478, 7.022, 14.182], [5.702, 6.305, 5.619], [0.684, -0.072, 10.894], [4.959, 6.8, 10.068], [7.134, 6.383, 6.492], [9.077, 4.162, 17.08], [3.78, 4.45, 5.364], [2.109, 9.531, 5.504], [1.842, 8.138, 6.345], [5.511, 2.351, 8.018], [9.761, -0.221, 13.134], [2.535, 3.349, 7.318], [4.111, 5.93, 6.015], [8.277, 5.053, 10.314], [6.579, 3.515, 7.795], [10.771, 7.829, 15.758], [0.454, 1.301, 10.065], [3.709, 5.689, 12.017], [10.506, 9.411, 11.994], [8.343, 8.21, 9.917], [4.159, 5.885, 7.639], [8.142, 3.76, 7.517], [2.794, 3.078, 8.887], [3.408, 1.791, 13.149], [2.852, 4.374, 11.532], [10.406, 3.86, 11.891], [8.94, 2.442, 6.917], [2.239, 0.499, 6.202], [9.228, 8.556, 6.859], [8.087, 7.658, 6.09], [5.133, 6.892, 8.482], [8.111, 5.044, 6.492], [3.501, 2.99, 6.054], [4.367, 2.756, 9.087], [4.866, 2.257, 6.544], [10.435, 2.449, 11.097], [2.849, 6.98, 5.696], [7.104, 4.415, 11.157], [3.508, 9.333, 8.377], [3.264, 0.193, 7.483], [6.653, 6.576, 8.034], [2.259, 8.384, 7.914], [8.016, 6.658, 10.139], [1.399, 4.408, 12.21], [3.638, 3.036, 12.054], [3.896, 9.888, 11.331], [0.204, 7.961, 6.402], [2.61, 4.34, 9.916], [7.628, 1.081, 11.039], [5.988, 7.016, 12.573], [3.963, 8.388, 12.011], [9.989, 3.544, 18.31], [8.663, 4.085, 9.028], [6.647, 0.323, 10.068], [3.245, 9.689, 9.895], [9.72, 5.095, 11.103], [4.678, 6.934, 11.639], [1.84, 1.878, 9.423], [9.616, 3.765, 13.287], [9.102, 10.183, 6.607], [2.8, 1.732, 5.271], [9.939, 0.973, 8.836], [11.057, 7.248, 24.09], [5.841, 9.561, 20.773], [10.829, 0.722, 18.123], [7.557, 2.0, 24.093], [2.492, 4.452, 20.794], [2.31, 3.294, 24.465], [4.057, 0.525, 22.703], [7.03, 7.888, 18.565], [11.056, 8.5, 22.507], [4.057, 1.999, 24.091], [5.656, 0.592, 19.007], [10.769, 7.544, 20.466], [2.229, -0.525, 20.894], [1.561, 5.219, 16.373], [9.307, 0.854, 24.517], [4.057, 5.776, 22.705], [7.558, 5.775, 22.705], [9.306, 8.543, 24.465], [9.308, 4.663, 22.992], [9.386, 1.74, 20.139], [11.058, 5.778, 22.701], [2.306, 0.852, 24.515], [11.132, 0.447, 20.1], [0.926, 8.291, 12.7], [9.517, 9.671, 20.878], [10.92, 3.778, 20.15], [4.057, 7.249, 24.092], [5.807, 0.853, 24.516], [2.314, 3.49, 16.617], [2.586, 6.543, 17.402], [11.057, 0.526, 22.704], [8.824, 7.117, 20.402], [5.323, 7.703, 15.084], [5.808, 6.103, 24.517], [2.911, 5.963, 19.313], [7.556, 8.498, 22.508], [11.056, 3.25, 22.51], [5.813, 0.355, 16.916], [7.745, 8.785, 20.256], [8.865, 1.407, 18.011], [7.558, 7.248, 24.092], [2.323, 7.395, 20.621], [4.334, 4.582, 18.863], [5.803, 3.294, 24.465], [9.304, 3.295, 24.467], [7.752, 8.062, 14.349], [7.557, 0.526, 22.705], [1.616, 2.146, 20.124], [9.31, 6.102, 24.517], [5.807, -0.587, 22.992], [0.733, 5.73, 19.455], [1.915, 10.046, 15.991], [4.057, 3.249, 22.507], [4.22, 3.181, 20.291], [7.629, 2.778, 20.561], [2.306, -0.587, 22.99], [6.004, 4.33, 20.83], [5.807, 4.663, 22.992], [5.806, 8.543, 24.465], [9.306, -0.586, 22.992], [7.557, 3.248, 22.509], [4.606, 7.066, 19.602], [3.89, 8.748, 20.37], [2.305, 8.544, 24.463], [10.997, 8.737, 18.897], [9.113, 4.293, 20.894], [4.057, 8.498, 22.508], [11.057, 1.999, 24.093], [10.846, 9.365, 17.004], [2.306, 4.664, 22.992], [2.306, 6.103, 24.517], [5.823, 1.769, 20.732], [7.302, -0.3, 13.032], [6.704, 3.436, 13.248], [4.124, -0.678, 18.753], [2.657, 8.121, 14.617], [6.415, 5.715, 19.015], [4.795, 1.668, 13.983], [9.097, -0.2, 16.47], [1.839, 5.917, 14.583], [9.812, 6.461, 13.999], [2.116, 1.987, 14.063], [8.77, 2.695, 16.377], [7.709, -0.147, 18.838], [7.222, 2.46, 18.639], [7.044, 9.061, 16.707], [7.104, 5.562, 14.4], [10.2, 1.703, 14.617], [10.061, 4.966, 16.034], [3.528, 1.452, 16.427], [4.215, 1.97, 18.709], [7.875, 1.598, 13.997]]}, "notes_on_the_results": {"known_limit": "Where our DFT code holds a lanthanide's 4f shell in the core, it uses pslibrary's PAW files with an added f projector. That projector was set by agreement with VASP, so a repeat in VASP isn't wholly independent. "}, "run_times": ["melt and quench of 2 cells with the learned potential PET-MAD, 64 runs (164 atoms): 2,032 to 6,404 s each on 4 vCPUs (AMD EPYC, Intel Xeon).", "r²SCAN relaxation in our DFT code, 127 runs (164 atoms): 385 to 2,608 s each on 16 vCPUs (AMD EPYC, Intel Xeon).", "HSE06 single point in our DFT code, 4 runs (164 atoms): 927 to 1,540 s each on 16 vCPUs (AMD EPYC)."]}